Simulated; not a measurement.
{"conductor": "Rh (fcc)", "boundary": "Σ11 (113)[1-10] symmetric tilt boundary", "disorientation_deg": 50.5, "guest": "Ru", "series": ["The resistance that guests add to the Σ11 (113)[1-10] symmetric tilt boundary of Rh (fcc)", "The resistance that Ru adds to conductors' grain boundaries"], "method": "Landauer transmission at zero bias between two semi-infinite perfect crystals, from plane-wave PAW DFT in our DFT code, in r²SCAN, PBEsol and LAK (the meta-GGA of Lebeda, Aschebrock and Kümmel), all on one structure. The junction's potential comes from a slab of 45 atoms, with about 15 Å or more of each crystal, k-points that span 38 Å or more, a Gaussian smearing of 0.1 eV and no search for lower electronic states. Each crystal's potential comes from a bulk run of its own. The plane waves fade out smoothly around 450 eV in r²SCAN, 360 eV in PBEsol and 570 eV in LAK. The conductance per area, G, is averaged over the electrons' energies at 300 K, with the atoms at rest, and is summed over 1,519 inequivalent k-points in r²SCAN, which the program refined. With G₁ and G₂ the perfect crystals' ballistic conductances, the specific resistance is 1/G − (1/G₁ + 1/G₂)/2, a formula that takes the arriving electrons' directions to be randomised. 1 fΩ m² is 10⁻¹⁵ Ω m². Those sizes and methods are of the cell with 8.35 guests per nm². The clean boundary has the same cutoffs, in its own repeat.", "structure_found_by": "The clean boundary is flat, ordered and at 0 K. 3,020 trials on interatomic potentials, ranked by the learned potential PET-MAD, proposed its forms. r²SCAN relaxed the best in a periodic bicrystal, whose boundaries are about 14 Å apart, and this is the lowest that ended soundly, or the simplest that ties with it. It was then set between two perfect crystals at r²SCAN's lattice, which were held at the offset of that bicrystal's grains, and r²SCAN relaxed the 22 Å between them again, in a slab with about 7 Å or more of each. At 1.19 guests per nm², a learned potential proposed the guest's sites, r²SCAN relaxed 4 of them, and the lowest sound one was taken. Each denser cell starts from that site in a smaller repeat, with no new search, so it needn't be the lowest form at its coverage, and whether it would form wasn't calculated. Every cell was relaxed as a bicrystal with guests at one of its two boundaries, whose grains could part and slide, and then between perfect crystals as the clean one was. The guests are an ordered array, and not a random one. The dilute guest had no moment over 0.1 μB, so no cell has spin.", "tests": "On 15 ordered grain boundaries in 11 conductors, 25 Å of each crystal in the slab changed the resistance by at most 0.5%. Relaxing a region about 10 Å thicker around each of those boundaries changed its resistance by at most 2%. As a second code, SIESTA with TBtrans repeated 200 of our smaller ordered boundaries in PBEsol, on the same structures and by the same formula. Of those, 95 had a guest, and 183 were drawn at random. It gave no result on 2 more. Our DFT code's whole resistance differed from SIESTA's by a median 1.3%, and by at most 20%. In seven null tests, in which the guest was the host's own atom in a shaken supercell, the resistance came within 1.5% of the clean boundary's, and our margin for a real change is twice that. Without the refined run, what the guests add in the main method moved by a median 0.2% of the clean boundary's resistance, and by at most 3%, in 51 cells of 19 cases. A null test at copper's coherent twin was then 3.6% off, so without that run the margin is 7% at a boundary that reflects under a tenth.", "lab_check": "We found no usable measurement of what a known amount of an impurity adds to a boundary's resistance. On elemental metals' clean boundaries this method missed its lab check, as in earlier studies, since real polycrystals resisted up to several times as much.", "the_dilute_site": {"about": "In r²SCAN, PBEsol and RPBE, on r²SCAN's structures, scaled to each method's lattice, at a fixed length and at 0 K. A negative energy favours the boundary over the guest's lowest site in the bulk. In 20 tests, twice the area moved such an energy by about 0.04 eV on average (3 to 6% of the mean size), and by 0.2 eV at most. The lab check above isn't of these energies.", "sort": "in place of Rh", "distance_from_the_boundary's_plane_A": 2.32, "segregation_energy_eV": {"r²SCAN": -0.01, "PBEsol": -0.01, "RPBE": -0.01}}, "by_coverage": [{"guests_per_nm2": 1.19, "guests'_spacing_along_their_rows_and_between_those_A": [8.9, 9.4], "doubts": ["Some of these results are doubtful; see the notes after them."], "results": {"r²SCAN": {"specific_resistance_fOhm_m2": 0.208, "conductance_per_fOhm_m2": 1.584, "perfect_crystal's_ballistic_conductance_per_fOhm_m2": 2.36, "percent_of_channels_reflected": 32.9, "program's_estimate_of_the_k_sum's_error_in_the_conductance_percent": 0.8}, "PBEsol": {"specific_resistance_fOhm_m2": 0.214, "conductance_per_fOhm_m2": 1.561, "perfect_crystal's_ballistic_conductance_per_fOhm_m2": 2.35, "percent_of_channels_reflected": 33.5, "program's_estimate_of_the_k_sum's_error_in_the_conductance_percent": 0.8}, "LAK": {"specific_resistance_fOhm_m2": 0.2, "conductance_per_fOhm_m2": 1.612, "perfect_crystal's_ballistic_conductance_per_fOhm_m2": 2.38, "percent_of_channels_reflected": 32.3, "program's_estimate_of_the_k_sum's_error_in_the_conductance_percent": 0.8}}, "clean_boundary's_specific_resistance_fOhm_m2": {"r²SCAN": 0.194, "PBEsol": 0.201, "LAK": 0.186}, "added_resistance_fOhm_m2": {"r²SCAN": 0.014, "PBEsol": 0.013, "LAK": 0.014}, "added_as_percent_of_the_clean": {"r²SCAN": 7, "PBEsol": 7, "LAK": 8}, "agreement": "All 3 methods with a value have it raise the resistance, by 7% to 8%.", "in_r²SCAN": {"guest's_neighbours_within_1.25_times_its_shortest_bonds_A": {"Rh": [2.62, 2.62, 2.64, 2.67, 2.67, 2.69, 2.69, 2.7, 2.7, 2.7, 2.7, 2.7]}, "widening_over_the_clean_boundary_A": 0.0, "grains'_slide_from_the_start_A": 0.0, "largest_change_in_a_distance_under_3.5_A_from_the_start_A": 0.01, "guest's_Bader_charge_e": 0.24}, "notes_on_the_results": {"doubts": ["In r²SCAN and PBEsol and LAK this cell or the clean one lacks the second, refined self-consistent run, so their difference is less sure."]}}, {"guests_per_nm2": 2.78, "guests'_spacing_along_their_rows_and_between_those_A": [6.0, 6.0], "doubts": ["Some of these results are doubtful; see the notes after them."], "results": {"r²SCAN": {"specific_resistance_fOhm_m2": 0.224, "conductance_per_fOhm_m2": 1.545, "perfect_crystal's_ballistic_conductance_per_fOhm_m2": 2.36, "percent_of_channels_reflected": 34.5, "program's_estimate_of_the_k_sum's_error_in_the_conductance_percent": 0.8}, "PBEsol": {"specific_resistance_fOhm_m2": 0.23, "conductance_per_fOhm_m2": 1.523, "perfect_crystal's_ballistic_conductance_per_fOhm_m2": 2.34, "percent_of_channels_reflected": 35.0, "program's_estimate_of_the_k_sum's_error_in_the_conductance_percent": 0.8}, "LAK": {"specific_resistance_fOhm_m2": 0.216, "conductance_per_fOhm_m2": 1.572, "perfect_crystal's_ballistic_conductance_per_fOhm_m2": 2.38, "percent_of_channels_reflected": 34.0, "program's_estimate_of_the_k_sum's_error_in_the_conductance_percent": 0.7}}, "clean_boundary's_specific_resistance_fOhm_m2": {"r²SCAN": 0.194, "PBEsol": 0.201, "LAK": 0.186}, "added_resistance_fOhm_m2": {"r²SCAN": 0.029, "PBEsol": 0.029, "LAK": 0.03}, "added_as_percent_of_the_clean": {"r²SCAN": 15, "PBEsol": 14, "LAK": 16}, "agreement": "All 3 methods with a value have it raise the resistance, by 14% to 16%.", "in_r²SCAN": {"guest's_neighbours_within_1.25_times_its_shortest_bonds_A": {"Rh": [2.62, 2.62, 2.64, 2.67, 2.67, 2.69, 2.69, 2.69, 2.69, 2.7, 2.7, 2.7]}, "widening_over_the_clean_boundary_A": -0.01, "grains'_slide_from_the_start_A": 0.01, "largest_change_in_a_distance_under_3.5_A_from_the_start_A": 0.04, "guest's_Bader_charge_e": 0.24}, "notes_on_the_results": {"doubts": ["In r²SCAN and PBEsol and LAK this cell or the clean one lacks the second, refined self-consistent run, so their difference is less sure."]}}, {"guests_per_nm2": 8.35, "guests'_spacing_along_their_rows_and_between_those_A": [2.7, 4.5], "doubts": ["Some of these results are doubtful; see the notes after them."], "results": {"r²SCAN": {"specific_resistance_fOhm_m2": 0.282, "conductance_per_fOhm_m2": 1.417, "perfect_crystal's_ballistic_conductance_per_fOhm_m2": 2.36, "percent_of_channels_reflected": 39.9, "program's_estimate_of_the_k_sum's_error_in_the_conductance_percent": 0.8}, "PBEsol": {"specific_resistance_fOhm_m2": 0.288, "conductance_per_fOhm_m2": 1.401, "perfect_crystal's_ballistic_conductance_per_fOhm_m2": 2.35, "percent_of_channels_reflected": 40.3, "program's_estimate_of_the_k_sum's_error_in_the_conductance_percent": 0.7}, "LAK": {"specific_resistance_fOhm_m2": 0.274, "conductance_per_fOhm_m2": 1.442, "perfect_crystal's_ballistic_conductance_per_fOhm_m2": 2.38, "percent_of_channels_reflected": 39.5, "program's_estimate_of_the_k_sum's_error_in_the_conductance_percent": 0.7}}, "clean_boundary's_specific_resistance_fOhm_m2": {"r²SCAN": 0.194, "PBEsol": 0.201, "LAK": 0.186}, "added_resistance_fOhm_m2": {"r²SCAN": 0.088, "PBEsol": 0.086, "LAK": 0.088}, "added_as_percent_of_the_clean": {"r²SCAN": 45, "PBEsol": 43, "LAK": 47}, "agreement": "All 3 methods with a value have it raise the resistance, by 43% to 47%.", "in_r²SCAN": {"guest's_neighbours_within_1.25_times_its_shortest_bonds_A": {"Rh": [2.63, 2.63, 2.65, 2.69, 2.69, 2.69, 2.69, 2.69, 2.69, 2.71], "Ru": [2.69, 2.69]}, "widening_over_the_clean_boundary_A": -0.02, "grains'_slide_from_the_start_A": 0.02, "largest_change_in_a_distance_under_3.5_A_from_the_start_A": 0.05, "guest's_Bader_charge_e": 0.19}, "notes_on_the_results": {"doubts": ["In r²SCAN and PBEsol and LAK this cell or the clean one lacks the second, refined self-consistent run, so their difference is less sure."]}}], "the_boundary": {"about": "In r²SCAN, for the clean boundary in the periodic bicrystal. A bond joins atoms within 3.24 Å. An atom is disturbed if its neighbours lie, as a root mean square, over a tenth of the shortest bond from their places in either grain.", "lattice_constants_A": [3.801, 3.801, 3.801], "energy_J_m2": 0.515, "excess_volume_A3_per_A2": 0.12, "repeat's_area_A2": 12.0, "the_boundary's_plane_is": "a mirror", "disturbed_atoms_per_nm2": 25.0, "net_bonds_missing_per_nm2": 8.3, "shortest_distances_A": {"bicrystal": {"Rh–Rh": 2.53}, "bulk": {"Rh–Rh": 2.69}}}, "structure_at_8.35_guests_per_nm2": {"guest's_place_among_the_atoms_between_counted_from_0": 7, "repeat_in_the_plane_A": [[2.6874, 0.0, 0.0], [1.3437, 4.4566, 0.0]], "lower_crystal": {"fills_the_heights_below_A": 2.926, "vectors_A": [[-2.6874, 0.0, 0.0], [1.3437, -4.4566, 0.0], [1.3437, -2.0257, 1.1459]], "atoms_A": [["Rh", 1.343, 0.001, 6.936]]}, "atoms_between_A": [["Rh", 1.343, 1.619, 3.502], ["Rh", 1.343, 4.053, 4.643], ["Rh", 2.686, 2.03, 5.793], ["Rh", 1.343, 0.005, 6.937], ["Rh", 1.343, 2.442, 8.083], ["Rh", 2.686, 0.423, 9.251], ["Rh", 2.686, 2.831, 10.369], ["Ru", 1.342, 0.817, 11.548], ["Rh", 1.342, 3.263, 12.58], ["Rh", 2.686, 1.213, 13.84], ["Rh", 1.342, 3.237, 15.118], ["Rh", 1.342, 0.801, 16.181], ["Rh", 2.686, 2.821, 17.359], ["Rh", 2.686, 0.396, 18.495], ["Rh", 1.342, 2.422, 19.644], ["Rh", 2.686, 4.448, 20.784], ["Rh", 2.686, 2.015, 21.934], ["Rh", 1.342, 4.039, 23.079], ["Rh", 1.342, 1.606, 24.221]], "upper_crystal": {"fills_the_heights_above_A": 24.801, "vectors_A": [[2.6874, 0.0, 0.0], [-1.3437, 4.4566, 0.0], [-1.3437, 2.0257, 1.1459]], "atoms_A": [["Rh", 1.342, -0.014, 20.79]]}}, "notes_on_the_results": {"doubts": ["In r²SCAN the guest hardly binds to this boundary, if at all, so it wouldn't gather there. Its site lies 2.3 Å from the plane."]}, "run_times": ["r²SCAN relaxation between two leads, in our DFT code, 2 runs (31 atoms): 23 to 51 s each on 16 vCPUs (AMD EPYC).", "r²SCAN relaxation of a bicrystal and its third vector, in our DFT code (168 atoms): 551 s on 32 vCPUs (Intel Xeon).", "r²SCAN relaxation of a bicrystal and its third vector, in our DFT code (168 atoms): 12 s on one H200.", "r²SCAN relaxation between two leads, in our DFT code, 2 runs (93 to 217 atoms): 113 to 2,622 s each on 32 vCPUs (AMD EPYC, Intel Xeon).", "r²SCAN transmission in our DFT code (315 atoms): 358 s on one H100.", "PBEsol transmission in our DFT code (315 atoms): 317 s on one H100.", "LAK transmission in our DFT code (315 atoms): 443 s on one H100.", "r²SCAN transmission in our DFT code, 2 runs (45 atoms): 220 to 750 s each on 16 vCPUs (AMD EPYC).", "PBEsol transmission in our DFT code, 2 runs (45 atoms): 191 to 379 s each on 16 vCPUs (AMD EPYC).", "LAK transmission in our DFT code, 2 runs (45 atoms): 605 to 866 s each on 16 vCPUs (AMD EPYC, Intel Xeon).", "r²SCAN relaxation of a bicrystal and its third vector, in our DFT code, 4 runs (24 to 72 atoms): 20 to 473 s each on 16 vCPUs (AMD EPYC, Intel Xeon).", "r²SCAN transmission in our DFT code (135 atoms): 3,127 s on 32 vCPUs (Intel Xeon).", "PBEsol transmission in our DFT code (135 atoms): 3,274 s on 32 vCPUs (Intel Xeon).", "LAK transmission in our DFT code (135 atoms): 1,489 s on 32 vCPUs (AMD EPYC)."]}